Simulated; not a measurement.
{"formula": "Sc4IrGe8", "space_group": "Pmm2", "property": "Mössbauer parameters", "of": {"nucleus": "193Ir"}, "method": {"name": "r²SCAN", "program": "dft", "known_error": "These runs use's own PAW data, which differ from the ground state's."}, "notes": ["Spin–orbit coupling is left out, which can move the gradients at and beside Ir. In our tests it moved some heavy elements' by next to nothing, and Bi's in Bi₂Se₃ by over half.", "The line was fitted to shifts from −2.26 to +0.26 mm/s, so one outside that range may be further off."], "values": {"sites": {"Ir": {"isomer_shift_mm_per_s": 0.33, "quadrupole_splitting_mm_per_s": 0.3, "Vzz_1e21_V_per_m2": 1.93, "asymmetry": 0.19, "Vzz_axis": "along a"}}}, "structure": {"cell": {"a": 3.86, "b": 3.941, "c": 15.659}, "sites": [["Sc", "1a", 0, 0, 0], ["Sc", "1b", 0, 0.5, 0.482], ["Sc", "1c", 0.5, 0, 0.2016], ["Sc", "1d", 0.5, 0.5, 0.6924], ["Ir", "1a", 0, 0, 0.7755], ["Ge", "1a", 0, 0, 0.3424], ["Ge", "1a", 0, 0, 0.624], ["Ge", "1b", 0, 0.5, 0.1588], ["Ge", "1b", 0, 0.5, 0.8685], ["Ge", "1c", 0.5, 0, 0.5203], ["Ge", "1c", 0.5, 0, 0.8711], ["Ge", "1d", 0.5, 0.5, 0.0522], ["Ge", "1d", 0.5, 0.5, 0.3393]], "relaxed_in": "r²SCAN", "starting_structure": "a guess, made by putting other elements into a known structure and scaling its cell"}, "ground_state": {"method": "r²SCAN", "program": "dft", "energy_above_hull_meV_per_atom": 109, "magnetic_order": "none"}, "notes_on_the_results": {"notes": ["The parameters are for atoms at rest. Velocities are for the γ ray of 73 keV. The splitting has the sign of eQVzz, for the ground level's tabulated quadrupole moment Q of +751 mb (Stone, IAEA, INDC(NDS)-0833, 2021).", "At Ir, a coarser mesh of k-points changes the quadrupole splitting by 0.05 mm/s.", "By Löwdin's projections in the DFT code, Ir's d orbitals hold 8.17 electrons, and dxy + dx²−y² − (dxz + dyz)/2 − dz² is −0.04, with z along the axis of Vzz. These counts move charge from anions to cations, so they compare only between sites with like neighbours, and to about 0.03 electron. A positive imbalance makes Vzz more positive, but uneven p orbitals, which aren't counted, often outweigh it.", "The isomer shift is against Ir metal, from the density at the nucleus by a straight line that is fitted to the measured shifts of 7 sites. So few sites make the known error itself unsure, and five of them are complex ions, which we calculated in salts of our own choice."]}, "run_times": {"this_property": ["r²SCAN single point with electric field gradients (13 atoms, 792 k-points): 3.8 min on 4 vCPUs (Intel Xeon).", "r²SCAN single point with electric field gradients on a coarser k-mesh as a check (13 atoms, 392 k-points): 1.8 min on 4 vCPUs (Intel Xeon).", "r²SCAN single point (13 atoms, 392 k-points): 32 s on 16 vCPUs (AMD EPYC).", "Together these used 31 vCPU-minutes."]}}